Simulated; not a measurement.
{"formula": "AgTaCl6", "space_group": "R-3", "property": "spin–orbit splittings at the band edges", "method": {"name": "r²SCAN with spin–orbit coupling", "program": "dft", "known_error": "In our tests on 11 semiconductors with no atom heavier than tellurium, r²SCAN's split-off energies were typically 5% under the measured ones (in Carrier and Wei, arXiv:cond-mat/0403409), while its gaps are usually too narrow, and its spin splittings have had only one test against measurement (Sakano et al., arXiv:1205.3005)."}, "notes": ["The bands, and so the gap, were made self-consistent with spin–orbit coupling, with no atom moved.", "The crystal has an inversion, which with time reversal keeps every level twofold, so no band's spins are split.", "Coordinates of k are in the reciprocal axes of the conventional cell.", "The remaining notes are on the crystal's structure and ground state.", "r²SCAN+rVV10 puts Cu's and Ag's filled d levels too high, so such a compound's gap is typically 1 to 2 eV too narrow, and can close."], "structure": {"cell": {"a": 6.216, "c": 17.222}, "sites": [["Ag", "3a", 0, 0, 0], ["Ta", "3b", 0, 0, 0.5], ["Cl", "18f", 0.0199, 0.3202, 0.4214]], "relaxed_in": "r²SCAN+rVV10", "starting_structure": "a calculated one from the Alexandria database"}, "values": {"r²SCAN_gap_without_the_coupling_eV": 2.18, "r²SCAN_gap_with_the_coupling_eV": 2.12, "valence_top_at": "zone-boundary point k = (0, 0.5, 1)", "conduction_bottom_at": "zone-boundary point k = (0, 0.5, 1)", "valence_spin_splitting_meV": 0, "valence_spin_splitting_coefficient_α_eV_Å": 0, "conduction_spin_splitting_meV": 0, "conduction_spin_splitting_coefficient_α_eV_Å": 0}, "ground_state": {"method": "r²SCAN+rVV10", "program": "dft", "energy_above_hull_meV_per_atom": 0, "magnetic_order": "none"}, "notes_on_the_results": {"notes": ["Without the coupling, neither edge is a threefold level that lies clear of the other bands, so no split-off energy is given."]}, "run_times": {"this_property": ["r²SCAN single point, 2 runs (8 atoms): 5 s (4×4×4 k-mesh) and 11 s (6×6×6 k-mesh) on 4 vCPUs (AMD EPYC).", "r²SCAN single point with band energies, 2 runs (8 atoms, 4×4×4 k-mesh): 7 s (bands at 68 k-points) and 10 s (bands at 30 k-points) on 4 vCPUs (AMD EPYC).", "r²SCAN+SOC single point with band energies (8 atoms, 4×4×4 k-mesh, with a search for the band edges over many further k-points): 6 s on 16 vCPUs (AMD EPYC).", "Together these used 3.8 vCPU-minutes."]}}